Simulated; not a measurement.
{"formula": "C26H24Br2CuN4O8", "space_group": "P-1", "property": "Bader charges", "method": {"name": "r²SCAN+rVV10, with Bader's analysis of the density", "program": "our DFT code", "known_error": "In our tests on over 100 crystals, our DFT code's and VASP's mean charges of an element differed by 0.01 e in the median, and by about 0.3 e at most, in perchlorates, where our DFT code's match a calculation with all the electrons."}, "notes": ["Sites are numbered by element in the order of the structure's list, and are given only where an element's atoms differ by 0.05 e or more.", "A Bader charge is not an oxidation state: in a salt it's usually smaller, and in an alloy it also counts how the atoms share the space.", "Our own script averages the atoms' charges, and gives any maximum of the density on a bond between two like atoms of a non-metal or metalloid to those atoms.", "The remaining notes are on the crystal's structure and ground state.", "r²SCAN binds monovalent Cu in oxides too weakly against divalent Cu and the metal, by about 0.1 eV for each Cu atom in our test against measurement. So it makes Cu₂O unstable against CuO and Cu, though the real one is stable.", "Without a U, the gap in r²SCAN+rVV10 of a compound with moments on an open d shell can be several times too narrow.", "r²SCAN+rVV10 can choose the wrong magnetic order, or give one to a crystal that really has none."], "caution": "The crystal's structure or ground state is in some doubt; see the notes after the results.", "structure": {"cell": {"a": 7.688, "b": 9.533, "c": 9.8, "alpha": 75.01, "beta": 74.37, "gamma": 84.12}, "sites": [["N", "2i", 0.0005, 0.0818, 0.7925], ["N", "2i", 0.3391, 0.8528, 0.5671], ["H", "2i", 0.0101, 0.7573, 0.6081], ["H", "2i", 0.0654, 0.4978, 0.8067], ["H", "2i", 0.1285, 0.6387, 0.2765], ["H", "2i", 0.256, 0.2725, 0.4774], ["H", "2i", 0.2536, 0.164, 0.7402], ["H", "2i", 0.2542, 0.9927, 0.1704], ["H", "2i", 0.2444, 0.7932, 0.6493], ["H", "2i", 0.2629, 0.8381, 0.9053], ["H", "2i", 0.405, 0.9571, 0.854], ["H", "2i", 0.3916, 0.2278, 0.0558], ["H", "2i", 0.436, 0.8944, 0.5979], ["H", "2i", 0.4161, 0.6389, 0.8571], ["Cu", "1a", 0, 0, 0], ["C", "2i", 0.0093, 0.8027, 0.4949], ["C", "2i", 0.0294, 0.263, 0.0869], ["C", "2i", 0.0769, 0.4721, 0.1818], ["C", "2i", 0.1408, 0.1547, 0.697], ["C", "2i", 0.1404, 0.2145, 0.5522], ["C", "2i", 0.144, 0.9346, 0.2521], ["C", "2i", 0.1502, 0.3549, 0.1213], ["C", "2i", 0.1547, 0.8789, 0.3955], ["C", "2i", 0.1842, 0.5482, 0.2292], ["C", "2i", 0.3194, 0.9114, 0.4331], ["C", "2i", 0.3332, 0.3165, 0.1055], ["C", "2i", 0.3645, 0.5041, 0.217], ["C", "2i", 0.4417, 0.3902, 0.1545], ["O", "2i", 0.1042, 0.1817, 0.0015], ["O", "2i", 0.1363, 0.7328, 0.851], ["O", "2i", 0.3133, 0.9105, 0.9384], ["O", "2i", 0.4318, 0.9945, 0.3397], ["Br", "2i", 0.4896, 0.3983, 0.7106]], "relaxed_in": "r²SCAN+rVV10", "starting_structure": "a measured one from the Crystallography Open Database"}, "values": {"mean_charges_e": {"N": -1.33, "H": 0.26, "Cu": 1.22, "C": 0.32, "O": -1.25, "Br": -0.1}, "charges_of_unlike_sites_e": {"H1": 0.09, "H2": 0.09, "H3": 0.07, "H4": 0.1, "H5": 0.12, "H6": 0.15, "H7": 0.5, "H8": 0.62, "H9": 0.61, "H10": 0.11, "H11": 0.5, "H12": 0.11, "C1": -0.04, "C2": 1.71, "C3": -0.03, "C4": 0.53, "C5": -0.01, "C6": 0.56, "C7": -0.03, "C8": -0.01, "C9": 0.01, "C10": 1.56, "C11": -0.02, "C12": -0.13, "C13": 0.01, "O1": -1.23, "O2": -1.28, "O3": -1.24, "O4": -1.26}, "mean_basin_volumes_Å3": {"N": 14.9, "H": 4.7, "Cu": 9.4, "C": 9.8, "O": 16.8, "Br": 38.9}}, "ground_state": {"method": "r²SCAN+rVV10", "program": "our DFT code", "energy_above_hull_meV_per_atom": 226, "magnetic_order": "ferromagnetic", "kind_of_order_is_decided_in_this_method": false}, "notes_on_the_results": {"notes": ["The basins leave out 3% of the cell, where the density is under 0.001 electrons per bohr³.", "The remaining notes are on the crystal's structure and ground state.", "The magnetic order is undecided, since the lowest states are too close to rank with confidence. The spins lie 7.7 Å or more apart and hardly couple, so they would be paramagnetic at all but the lowest temperatures."]}, "run_times": {"this_property": ["Our DFT code, r²SCAN+rVV10 single point with Bader charges (65 atoms, 72 k-points, spin-polarised): 3.1 min on 16 vCPUs (Intel Xeon)."]}}